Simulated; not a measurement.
{"material": "amorphous SiO₂/largely crystalline HfO₂ with an oxide layer of 50% Mg and 50% Sc", "family": "dipole layers between amorphous silica and largely crystalline hafnia", "design": {"dopant": "Sc", "codopant": "Mg", "share": 50}, "added_cations_1e14_per_cm2": {"Mg": 3.63, "Sc": 3.63}, "method": "Learned potentials made this structure. NEP89 quenched the two films, and PET-MAD relaxed them, and then, with every mass set to 25 u, melted the middle of the stack at 5000 K, held it at 3200 K for 4.5 ps, cooled it to 1400 K in 9 ps and then to 100 K, and relaxed it. r²SCAN at 500 eV (PAW, Γ point, dipole correction) then relaxed it for up to 12 steps, towards 0.12 eV/Å. Atoms tagged 0 stayed where the potentials put them, and those tagged 2 moved as one body. The undoped stacks' and crystalline oxides' values were calculated beforehand in the DFT code, with the same PAW files. A threshold shift is the vacuum step of a blank, which is the same stack with a layer of HfO₂, less this stack's.", "check_against_measurements": "This method missed its check: for six elements, differences between mean shifts were 0.32 V off, where 0.25 was allowed and predicting no change gives 0.44. That supports a large change's direction, and not its size. The other quantities are unchecked. Measured with Sc alone, in other stacks: −0.05 V for a whole film of its oxide, with fixed charge taken out (Adachi et al., ECS Transactions 11(4), 157, 2007).", "limits": "There is no silicon channel, gate metal or fixed charge, and the layer was put at the interface by hand. The potentials have no explicit long-range electrostatics. PET-MAD's energies favour large dipoles more than r²SCAN's do, so it probably exaggerates differences between layers. The slab's free faces can set its gap. The melt's height is fixed by an assumed volume for each oxide, which the added thickness mostly repeats.", "note": "This is one small glass. Its step scatters from glass to glass by 0.6 to 1.2 V, depending on the layer, so only the mean of many is a prediction. A state's shares are as the DFT code divides it among the atoms, and another division would give other shares.", "zero_of_the_shifts": "The blank only adds HfO₂ to HfO₂, which should shift nothing, yet its vacuum step lies 0.26 ± 0.05 V from that of the stack with no layer, for an unknown cause. So the zero of these shifts is unsure by about that much, and those from the blank were mostly more negative than the measured ones.", "threshold_shift_of_all_cells_V": {"mean": -0.277, "standard_error": 0.072, "cells": 128, "mean_from_the_stack_with_no_layer": -0.012}, "r2SCAN": {"vacuum_step_hafnia_less_silica_eV": -1.709, "slab_gap_eV": 3.92, "highest_filled_state_shares": {"Si": 0.04, "O": 0.95, "Hf": 0.0, "Sc": 0.0, "Mg": 0.01}, "lowest_empty_state_shares": {"Si": 0.0, "O": 0.39, "Hf": 0.59, "Sc": 0.02, "Mg": 0.0}, "threshold_shift_V": -0.143, "largest_force_left_eV_per_angstrom": 0.077, "dopants": {"Mg": {"effective_coordination_number": 3.87, "oxygen_bond_angstrom": 2.001, "share_of_its_oxygens_on_Si": 0.62, "share_of_its_oxygens_on_Hf": 0.46}, "Sc": {"effective_coordination_number": 4.45, "oxygen_bond_angstrom": 2.042, "share_of_its_oxygens_on_Si": 0.4, "share_of_its_oxygens_on_Hf": 0.73}}, "Si_O_Si_bridges": 41, "oxygens_on_one_Si": 14, "O_O_bonds": 0}, "structure_from_the_learned_potentials": {"cell_angstrom": [10.5, 10.5, 28.0], "elements": "Si Si Si O O O O O Si O O O O O O O O O Si O Si O O O Si O O O O O Si O Si O O Si Si O Si Si Si O O O Si O O O Si O O Si O Si Si O O O O O O O O Si O O O Si Si O Si Si Hf O O Hf Hf O Hf O O O O O O Hf O Hf O Hf Hf O O Hf Hf O O O O Hf O O Hf O O O O Hf Hf Hf O Hf O O O O O Hf O O O O O Hf O Hf Hf O Hf O O O Hf O Hf O O O O O Hf O O O Sc Mg O O O O Mg O Sc Mg O Sc O O Mg O O Sc", "tags": "101000110010010110110100101010110101100011110110011011010001100101011000122122212221121222221212122211121121112211112121112121221111222221211121111111111111111111", "positions_angstrom": [[5.841, 5.478, 10.829], [5.356, 6.507, 5.66], [5.316, 1.915, 9.02], [4.18, 5.397, 5.5], [1.628, 4.806, 5.428], [1.114, 8.47, 7.595], [2.7, 2.778, 11.776], [3.53, 1.587, 15.664], [8.049, 5.33, 5.872], [6.78, 2.412, 8.325], [5.976, 2.348, 13.41], [6.089, 2.103, 5.808], [2.906, 4.525, 7.724], [2.12, 1.086, 13.689], [0.042, 10.028, 5.796], [4.671, 6.588, 17.295], [4.959, 5.809, 12.081], [6.75, 5.894, 5.067], [3.474, 5.518, 8.905], [0.364, 3.041, 12.986], [1.043, 8.726, 6.002], [5.43, 8.277, 9.572], [2.514, 9.02, 5.443], [9.442, 9.755, 8.129], [0.637, 1.671, 9.279], [4.476, 9.098, 7.347], [5.077, 5.438, 9.408], [7.927, 3.803, 6.381], [2.888, 9.579, 11.594], [8.487, 1.21, 6.578], [9.306, 0.499, 11.315], [4.472, 10.288, 14.004], [0.017, 8.71, 8.752], [8.359, 1.457, 12.303], [3.513, 2.834, 5.787], [3.108, 0.283, 14.738], [5.854, 9.423, 13.834], [0.571, 7.324, 5.342], [4.574, 1.642, 6.16], [4.758, 7.742, 8.181], [1.917, 2.604, 13.184], [9.736, 1.552, 10.093], [5.656, 0.958, 10.274], [2.669, 3.677, 14.187], [0.358, 5.767, 5.781], [1.388, 3.077, 9.469], [1.748, 0.642, 9.844], [5.62, 6.753, 7.243], [9.351, 6.058, 8.307], [8.473, 9.756, 10.827], [8.984, 4.913, 9.404], [4.083, 9.208, 5.766], [2.719, 5.025, 10.245], [9.904, 4.286, 13.407], [9.804, 0.37, 7.0], [9.57, 7.419, 9.089], [4.896, 7.964, 5.041], [0.142, 5.61, 7.402], [4.504, 1.344, 7.765], [4.224, 2.968, 9.693], [8.186, 0.825, 17.382], [0.369, 1.413, 7.704], [4.37, 0.25, 5.342], [8.3, 5.067, 10.844], [9.456, 5.36, 5.046], [0.78, 8.831, 10.14], [3.315, 7.041, 8.347], [1.496, 10.003, 11.011], [2.744, 3.384, 10.294], [8.207, 6.273, 7.193], [3.06, 4.377, 6.1], [7.349, 2.369, 6.789], [6.378, 7.758, 17.525], [9.916, 5.19, 22.902], [6.419, 7.997, 22.958], [8.336, 9.957, 18.835], [1.169, 9.148, 22.527], [9.918, 10.44, 22.904], [8.166, 3.897, 22.531], [8.476, 3.888, 14.08], [1.168, 7.678, 21.136], [1.166, 5.154, 20.944], [2.916, 5.19, 22.898], [2.912, 3.812, 19.045], [5.63, 4.966, 14.76], [2.918, 1.314, 21.428], [5.95, 9.07, 12.246], [8.169, 9.147, 22.531], [6.414, 2.747, 22.959], [6.416, 1.311, 21.433], [1.167, 3.898, 22.526], [8.165, 2.426, 21.145], [6.172, 3.939, 18.682], [2.918, 6.564, 21.428], [7.957, 5.099, 18.814], [4.676, 10.403, 20.946], [6.425, 9.048, 19.088], [2.918, 8.0, 22.954], [4.673, 5.154, 20.946], [4.668, 3.898, 22.529], [1.261, 1.047, 17.296], [2.871, 6.331, 19.324], [1.255, 10.262, 18.885], [8.168, 7.677, 21.142], [0.966, 3.679, 17.265], [8.261, 8.47, 17.384], [8.166, 5.151, 20.948], [1.928, 5.094, 15.594], [7.777, 1.646, 14.273], [2.887, 2.352, 17.554], [4.67, 7.678, 21.14], [9.915, 1.312, 21.431], [2.869, 9.124, 18.482], [6.624, 2.731, 15.85], [1.23, 6.412, 17.135], [6.402, 6.407, 19.261], [8.167, 10.402, 20.948], [6.712, 2.193, 17.835], [6.417, 5.188, 22.905], [7.71, 5.972, 16.999], [5.776, 8.001, 14.665], [9.482, 1.828, 15.369], [1.166, 10.403, 20.944], [9.963, 2.037, 17.216], [9.92, 7.999, 22.954], [4.694, 10.254, 18.785], [4.671, 9.148, 22.529], [1.165, 2.427, 21.137], [1.319, 5.147, 18.799], [6.552, 0.98, 19.402], [8.557, 3.437, 17.832], [9.858, 5.983, 19.123], [6.419, 6.561, 21.432], [4.668, 2.428, 21.139], [9.917, 6.563, 21.43], [6.418, 10.438, 22.907], [2.919, 10.44, 22.897], [9.953, 1.066, 19.249], [2.915, 2.75, 22.952], [4.988, 9.187, 17.048], [4.483, 5.162, 18.68], [2.911, 1.076, 19.322], [9.918, 2.749, 22.956], [10.237, 8.982, 18.801], [4.734, 3.088, 14.796], [9.94, 7.431, 17.641], [3.02, 6.601, 15.003], [0.256, 5.194, 14.441], [7.281, 6.408, 10.813], [3.625, 4.124, 16.661], [7.124, 8.461, 10.736], [0.265, 0.074, 11.96], [3.254, 8.11, 16.679], [6.585, 2.132, 11.589], [7.084, 10.322, 14.408], [4.73, 6.498, 13.934], [2.488, 9.542, 15.545], [4.799, 1.526, 17.75], [4.643, 9.709, 10.89], [9.39, 5.017, 12.007], [6.91, 4.111, 10.986], [7.353, 4.622, 15.541]]}, "structure_after_r2SCAN": {"cell_angstrom": [10.5, 10.5, 28.0], "elements": "Si Si Si O O O O O Si O O O O O O O O O Si O Si O O O Si O O O O O Si O Si O O Si Si O Si Si Si O O O Si O O O Si O O Si O Si Si O O O O O O O O Si O O O Si Si O Si Si Hf O O Hf Hf O Hf O O O O O O Hf O Hf O Hf Hf O O Hf Hf O O O O Hf O O Hf O O O O Hf Hf Hf O Hf O O O O O Hf O O O O O Hf O Hf Hf O Hf O O O Hf O Hf O O O O O Hf O O O Sc Mg O O O O Mg O Sc Mg O Sc O O Mg O O Sc", "tags": "101000110010010110110100101010110101100011110110011011010001100101011000122122212221121222221212122211121121112211112121112121221111222221211121111111111111111111", "positions_angstrom": [[5.865, 5.415, 10.79], [5.356, 6.507, 5.66], [5.327, 1.912, 9.01], [4.18, 5.397, 5.5], [1.628, 4.806, 5.428], [1.114, 8.47, 7.595], [2.744, 2.744, 11.754], [3.561, 1.506, 15.647], [8.049, 5.33, 5.872], [6.78, 2.412, 8.325], [6.049, 2.289, 13.407], [6.089, 2.103, 5.808], [2.906, 4.525, 7.724], [2.128, 1.045, 13.671], [0.042, 10.028, 5.796], [4.778, 6.395, 17.304], [4.966, 5.689, 12.043], [6.75, 5.894, 5.067], [3.482, 5.514, 8.897], [0.407, 2.992, 12.954], [1.043, 8.726, 6.002], [5.45, 8.262, 9.557], [2.514, 9.02, 5.443], [9.442, 9.755, 8.129], [0.658, 1.657, 9.275], [4.476, 9.098, 7.347], [5.094, 5.419, 9.374], [7.927, 3.803, 6.381], [2.918, 9.541, 11.566], [8.487, 1.21, 6.578], [9.349, 0.451, 11.296], [4.523, 10.38, 13.86], [0.017, 8.71, 8.752], [8.401, 1.378, 12.306], [3.513, 2.834, 5.787], [3.162, 0.238, 14.662], [5.817, 9.386, 13.737], [0.571, 7.324, 5.342], [4.574, 1.642, 6.16], [4.758, 7.742, 8.181], [1.961, 2.562, 13.154], [9.765, 1.533, 10.102], [5.664, 0.944, 10.255], [2.734, 3.606, 14.173], [0.358, 5.767, 5.781], [1.407, 3.062, 9.476], [1.76, 0.61, 9.824], [5.62, 6.753, 7.243], [9.351, 6.058, 8.307], [8.526, 9.713, 10.788], [9.015, 4.909, 9.41], [4.083, 9.208, 5.766], [2.735, 5.019, 10.242], [9.93, 4.206, 13.409], [9.804, 0.37, 7.0], [9.56, 7.422, 9.084], [4.896, 7.964, 5.041], [0.142, 5.61, 7.402], [4.504, 1.344, 7.765], [4.247, 2.973, 9.68], [8.25, 0.561, 17.38], [0.369, 1.413, 7.704], [4.37, 0.25, 5.342], [8.32, 5.035, 10.846], [9.456, 5.36, 5.046], [0.802, 8.796, 10.13], [3.315, 7.041, 8.347], [1.525, 9.967, 10.992], [2.77, 3.379, 10.281], [8.207, 6.273, 7.193], [3.06, 4.377, 6.1], [7.349, 2.369, 6.789], [6.486, 7.496, 17.681], [9.988, 4.868, 22.926], [6.491, 7.675, 22.982], [8.422, 9.715, 18.857], [1.241, 8.826, 22.551], [9.99, 10.118, 22.927], [8.238, 3.576, 22.555], [8.525, 3.74, 14.086], [1.24, 7.357, 21.16], [1.238, 4.832, 20.968], [2.988, 4.869, 22.922], [2.974, 3.516, 19.078], [5.671, 4.875, 14.763], [2.99, 0.993, 21.452], [5.995, 9.062, 12.164], [8.241, 8.826, 22.555], [6.486, 2.426, 22.982], [6.488, 0.99, 21.457], [1.239, 3.577, 22.55], [8.237, 2.105, 21.169], [6.224, 3.685, 18.638], [2.99, 6.243, 21.452], [8.033, 4.788, 18.86], [4.748, 10.082, 20.969], [6.51, 8.778, 19.204], [2.99, 7.679, 22.977], [4.745, 4.833, 20.97], [4.74, 3.576, 22.552], [1.325, 0.755, 17.316], [2.926, 6.036, 19.33], [1.343, 9.955, 18.89], [8.24, 7.356, 21.166], [1.025, 3.376, 17.288], [8.323, 8.241, 17.413], [8.238, 4.829, 20.972], [1.938, 4.932, 15.632], [7.821, 1.509, 14.268], [2.93, 2.095, 17.58], [4.742, 7.357, 21.164], [9.987, 0.99, 21.455], [2.975, 8.884, 18.365], [6.684, 2.6, 15.858], [1.18, 6.084, 17.184], [6.482, 6.107, 19.308], [8.239, 10.08, 20.972], [6.77, 1.934, 17.815], [6.489, 4.867, 22.929], [7.851, 5.722, 17.062], [5.512, 7.978, 14.531], [9.513, 1.641, 15.376], [1.238, 10.082, 20.968], [10.034, 1.76, 17.219], [9.992, 7.678, 22.978], [4.784, 10.014, 18.804], [4.743, 8.826, 22.553], [1.237, 2.105, 21.161], [1.372, 4.851, 18.832], [6.625, 0.725, 19.402], [8.651, 3.121, 17.952], [9.914, 5.698, 19.198], [6.491, 6.24, 21.456], [4.74, 2.107, 21.163], [9.989, 6.241, 21.454], [6.49, 10.116, 22.931], [2.991, 10.119, 22.921], [10.026, 0.76, 19.267], [2.987, 2.429, 22.976], [5.208, 8.998, 17.08], [4.522, 4.902, 18.626], [2.988, 0.781, 19.341], [9.99, 2.428, 22.98], [10.317, 8.694, 18.807], [4.8, 2.982, 14.788], [9.957, 7.119, 17.674], [3.033, 6.44, 15.059], [0.27, 5.082, 14.477], [7.287, 6.367, 10.816], [3.665, 3.963, 16.738], [7.155, 8.436, 10.673], [0.301, 0.035, 11.947], [3.509, 8.013, 16.522], [6.628, 2.064, 11.578], [7.083, 10.194, 14.38], [4.673, 6.34, 13.887], [2.655, 9.442, 15.442], [4.858, 1.264, 17.736], [4.667, 9.701, 10.84], [9.38, 4.974, 12.042], [6.94, 4.059, 10.955], [7.394, 4.496, 15.53]]}, "run_times": ["melt and quench of 2 cells with the learned potential PET-MAD, 64 runs (162 atoms): 2,001 to 4,975 s each on 4 vCPUs (AMD EPYC, Intel Xeon).", "r²SCAN relaxation, 128 runs (162 atoms): 108 to 693 s each on 16 vCPUs (AMD EPYC, Intel Xeon).", "HSE06 single point, 4 runs (162 atoms): 415 to 692 s each on 16 vCPUs (AMD EPYC)."]}